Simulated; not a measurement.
{"molecule": "Cr(CO)4(CNMe)", "what": "How tetracarbonyl(methyl isocyanide)chromium ionises, takes up an electron and breaks into ions, in the gas", "formula": "C6H3CrNO4", "ligands": {"CO": "carbonyl", "CNMe": "methyl isocyanide"}, "about": "Each species is calculated as one molecule in vacuum, in its lowest form found. Molecules are chosen to fill series, and some have never been made.", "series": ["The ions of M(CO)4(CNMe), in the gas", "The ions of Cr(CO)4L (L neutral), in the gas", "Ions by the loss of CO from M(CO)4(CNMe), in the gas", "Ions by the loss of CO from Cr(CO)4L (L neutral), in the gas", "Ions by the loss of CNMe from M(CO)4(CNMe), in the gas", "Ions by the loss of L from Cr(CO)4L (L neutral), in the gas"], "method": {"program": "PySCF 2.15.1, with density fitting. Our own code converges most of its orbitals, by direct minimisation, moves the atoms, and does some of its sums in a faster order.", "structures": "Relaxed in ωB97X-D3(BJ) and def2-TZVP (def2-SVP on C and H past 12 atoms), with core potentials beyond Kr, and with diffuse s and p functions for an anion. Differences of its forces gave the harmonic vibrations. Hirshfeld's charges and spins rest on spherical, spin-restricted Hartree–Fock atoms in their ground configurations, with fractional fillings.", "search": "A neutral's shapes, conformers and spins were searched with the learned potential OrbMol-v2, and then with DFT. Each ion was relaxed in its likely spins, first in def2-SVP, from the neutral's structure, from forms that the potential proposed and, with up to 8 atoms, from stretched and bent ones. It's the lowest form that any start reached, even if its bonds changed. Other isomers weren't searched for, and may lie lower.", "energies": "Differences of single points on those structures, with all electrons and scalar relativity (X2C), in x2c-TZVPPall with diffuse s, p and d functions (on H, x2c-TZVPall with a diffuse s). Each electronic state is the lowest found in ωB97X-D3(BJ), and the other methods start from it. Open shells are unrestricted, and so is a singlet where that was found to lower it. The main method is ωB97M-V, whose VV10 term is added after convergence, and B2GP-PLYP is a double hybrid. Each species has the spin that is lowest in ωB97M-V, unless all three other functionals put another lower. PBE0, and r²SCAN more so, tend to spread a hole or an extra electron too widely, which makes such ions too stable. An anion counts only if it holds its electron, in ωB97M-V and at its own structure, since the energy of one that doesn't depends on the basis.", "shared_terms": "Every method's value includes the same spin–orbit shift, from two-component X2C with Boettger's screening, in a split-valence basis, with 30% exact and 70% non-collinear Slater exchange, whose spin part is scaled where a transition metal's spin would otherwise change. In tests that scaling itself lowered a state by up to 0.14 eV (2% of an ionisation energy), and which states had it isn't recorded. The shift can also miss much of a degenerate level's lowering, which matters most in small radicals of heavy metals. Adiabatic values and thresholds are for 0 K, with the same unscaled zero-point energies. Vertical ones have none. An affinity is positive where the anion lies below the neutral.", "neutrals_whose_search_was_refined_in_PBE0-D3(BJ)_in_dft": ["Cr(CO)4(CNMe)", "CO", "Cr(CO)4", "CNMe"]}, "checks_against_measurements": ["On 24 measured vertical ionisation energies of transition metals' compounds (d⁰ and d¹⁰ halides and oxides, metallocenes and two carbonyls), ωB97M-V is off by a mean of 0.22 eV (2.3%), which passes the limit of 5% that was set beforehand, as do its trends. Its mean signed error is -0.7%, and its largest is 0.64 eV. Its differences between related molecules are 32% off, and 27 of the 30 that are clearly not zero have the right sign. The other methods' mean errors are PBE0-D3(BJ) 3.5% on 24, r²SCAN-D4 4.2% on 24, B2GP-PLYP-D3(BJ) 4.2% on 24, CCSD(T) 1.6% on 16.", "On 23 measured adiabatic ionisation energies of transition metals' compounds (small oxides, carbonyls, Cp compounds and three monofluorides), ωB97M-V is off by a mean of 0.22 eV (2.9%), which passes the limit of 5% that was set beforehand, as do its trends. It had no case like this one, so this counts as unchecked.", "On 36 measured adiabatic electron affinities of transition metals' compounds (mostly oxides and carbonyls, with only two halides), ωB97M-V is off by a mean of 0.20 eV (9.8%), which passes the limit of 12% that was set beforehand, as do its trends. It had no case like this one, so this counts as unchecked.", "On 14 measured vertical detachment energies (two thirds of them of metal halides' closed-shell anions), ωB97M-V is off by a mean of 0.13 eV (2.7%), but that is too few to judge. It gave no value for 1 more. Its mean signed error is -2.0%, and its largest is 0.22 eV. Its differences between related molecules are 17% off, and 5 of the 5 that are clearly not zero have the right sign. The other methods' mean errors are PBE0-D3(BJ) 11.1% on 14, r²SCAN-D4 15.0% on 14, B2GP-PLYP-D3(BJ) 5.4% on 14, CCSD(T) 1.2% on 14.", "On 16 measured thresholds of dissociative ionisation (of halomethanes, three hydrides and three carbonyls), ωB97M-V is off by a mean of 0.25 eV (2.1%), which passes the limit of 3% that was set beforehand, as do its trends. Its mean signed error is -2.1%, and its largest is 0.86 eV. Its differences between related molecules are 8% off, and 20 of the 21 that are clearly not zero have the right sign. The other methods' mean errors are PBE0-D3(BJ) 0.8% on 16, r²SCAN-D4 2.1% on 16, B2GP-PLYP-D3(BJ) 4.0% on 16, CCSD(T) 1.0% on 14.", "Vertical affinities and the other thresholds have no check of their own."], "check_of_the_search": "120 of these molecules, of up to 25 atoms, were drawn at random and calculated again from other starts, with twice the search. Of 63 main-group ones, 59 kept their ionisation energies and adiabatic affinity within 0.05 eV (about 0.5% of an ionisation energy), and in 1 a value changed by over 0.2 eV or only one search found the ion. Of 57 with a transition metal, 54 kept their ionisation energies and adiabatic affinity within 0.05 eV (about 0.5% of an ionisation energy), and in none a value changed by over 0.2 eV or only one search found the ion.", "check_in_a_second_code": "Psi4 1.11 repeated ωB97M-V's single points for 56 small molecules drawn at random, from its own first guess and with no search for the electronic state. Of 99 adiabatic ionisation energies and affinities, 88 agree within 0.02 eV (about 0.2% of an ionisation energy, or 1% of an affinity), and 9 differ by over 0.1 eV. In 8 of those Psi4's total energies are the higher, as they would be if it stopped in a higher state. The median difference is 0.3 meV. ", "doubts": ["Some of these results are doubtful; see the notes after them."], "ionisation": {"vertical_ionisation_energy": {"eV": {"ωB97M-V": 7.04, "PBE0-D3(BJ)": 7.31, "r²SCAN-D4": 7.54, "B2GP-PLYP-D3(BJ)": 8.15}, "agreement": "They agree on its sign, and span 1.11 eV (16% of ωB97M-V's).", "of_which_eV": {"spin–orbit": 0.0}}, "adiabatic_ionisation_energy": {"eV": {"ωB97M-V": 6.51, "PBE0-D3(BJ)": 7.03, "r²SCAN-D4": 7.59, "B2GP-PLYP-D3(BJ)": 8.43}, "agreement": "They agree on its sign, and span 1.92 eV (29% of ωB97M-V's).", "of_which_eV": {"zero-point": -0.07, "spin–orbit": 0.0}}, "the_ion's_relaxation_from_the_neutral's_structure_in_ωB97M-V_eV": -0.45, "the_orbital_that_is_emptied_in_ωB97M-V": {"percent_on": {"Cr 3d": 72, "O 2p": 13, "C 2p": 9}, "rms_radius_Å": 1.6, "without_that_electron_it_is_a": "doublet"}}, "attachment": {"vertical_electron_affinity": {"eV": {"ωB97M-V": 1.02, "PBE0-D3(BJ)": 1.3, "r²SCAN-D4": 1.45, "B2GP-PLYP-D3(BJ)": 0.24}, "agreement": "They agree on its sign, and span 1.21 eV (119% of ωB97M-V's).", "of_which_eV": {"spin–orbit": 0.0}}, "adiabatic_electron_affinity": {"eV": {"ωB97M-V": 1.35, "PBE0-D3(BJ)": 1.68, "r²SCAN-D4": 1.92, "B2GP-PLYP-D3(BJ)": 0.98}, "agreement": "They agree on its sign, and span 0.94 eV (70% of ωB97M-V's).", "of_which_eV": {"zero-point": 0.04, "spin–orbit": 0.0}}, "anion's_vertical_detachment_energy": {"eV": {"ωB97M-V": 1.96, "PBE0-D3(BJ)": 2.21, "r²SCAN-D4": 2.32, "B2GP-PLYP-D3(BJ)": 1.46}, "agreement": "They agree on its sign, and span 0.86 eV (44% of ωB97M-V's).", "of_which_eV": {"spin–orbit": 0.0}}, "the_ion's_relaxation_from_the_neutral's_structure_in_ωB97M-V_eV": -0.29, "the_extra_electron's_orbital_in_the_relaxed_anion_in_ωB97M-V": {"percent_on": {"C 2p": 43, "Cr 3d": 29, "O 2p": 13, "N 2p": 5, "beyond the free atoms' filled and partly filled shells": 5}, "rms_radius_Å": 2.1, "without_that_electron_it_is_a": "singlet"}}, "breaking": {"a_threshold_is": "The least energy that an electron has to bring, for two parts at rest in their lowest forms. An ion can appear later than that, since no barrier or rate of breaking is calculated, and attachment happens only at the molecule's resonances, which aren't calculated either. A negative threshold means that the step gives out energy. To break a bond into neutrals or an ion pair, an electron usually has to excite the molecule first, which can take several eV more than the energy given. Only the breaks that are listed were calculated, and another, such as one within a ligand or the loss of H2 or HX, may need less.", "breaks": [{"parts": [{"species": "Cr(CO)3(CNMe)", "name": "tricarbonyl(methyl isocyanide)chromium", "spins": {"Cr(CO)3(CNMe)": "singlet", "Cr(CO)3(CNMe)⁺": "sextet", "Cr(CO)3(CNMe)⁻": "doublet"}, "in_ωB97M-V_eV": {"adiabatic ionisation energy": 5.46, "adiabatic electron affinity": 1.1}}, {"species": "CO", "name": "carbon monoxide", "spins": {"CO": "singlet", "CO⁺": "doublet"}, "in_ωB97M-V_eV": {"adiabatic ionisation energy": 14.21}, "notes": ["No form of CO⁻ was found that holds its electron and lies less than 1 eV above CO, in ωB97X-D3(BJ) and without zero-point energy."]}], "thresholds": [{"bond dissociation energy at 0 K": "Cr(CO)4(CNMe) → Cr(CO)3(CNMe) + CO", "eV": {"ωB97M-V": 1.53, "PBE0-D3(BJ)": 1.79, "r²SCAN-D4": 1.87, "B2GP-PLYP-D3(BJ)": 1.84}, "agreement": "They agree on its sign, and span 0.34 eV (22% of ωB97M-V's).", "of_which_eV": {"zero-point": -0.1, "spin–orbit": 0.0}}, {"dissociative ionisation": "e⁻ + Cr(CO)4(CNMe) → Cr(CO)3(CNMe)⁺ + CO + 2 e⁻", "eV": {"ωB97M-V": 6.99, "PBE0-D3(BJ)": 7.84, "r²SCAN-D4": 8.67, "B2GP-PLYP-D3(BJ)": 8.99}, "agreement": "They agree on its sign, and span 2.00 eV (29% of ωB97M-V's).", "of_which_eV": {"zero-point": -0.22, "spin–orbit": 0.0}, "dissociation_energy_of_Cr(CO)4(CNMe)⁺_into_these_in_ωB97M-V_eV": 0.48}, {"dissociative ionisation": "e⁻ + Cr(CO)4(CNMe) → Cr(CO)3(CNMe) + CO⁺ + 2 e⁻", "eV": {"ωB97M-V": 15.75, "PBE0-D3(BJ)": 15.76, "r²SCAN-D4": 15.7, "B2GP-PLYP-D3(BJ)": 15.86}, "agreement": "They agree on its sign, and span 0.16 eV (1% of ωB97M-V's).", "of_which_eV": {"zero-point": -0.09, "spin–orbit": 0.0}, "dissociation_energy_of_Cr(CO)4(CNMe)⁺_into_these_in_ωB97M-V_eV": 9.23}, {"dissociative attachment": "e⁻ + Cr(CO)4(CNMe) → Cr(CO)3(CNMe)⁻ + CO", "eV": {"ωB97M-V": 0.43, "PBE0-D3(BJ)": 0.39, "r²SCAN-D4": 0.24, "B2GP-PLYP-D3(BJ)": 0.66}, "agreement": "They agree on its sign, and span 0.42 eV (98% of ωB97M-V's).", "of_which_eV": {"zero-point": -0.15, "spin–orbit": 0.0}, "dissociation_energy_of_Cr(CO)4(CNMe)⁻_into_these_in_ωB97M-V_eV": 1.78}, {"ion pair": "e⁻ + Cr(CO)4(CNMe) → Cr(CO)3(CNMe)⁻ + CO⁺ + e⁻", "eV": {"ωB97M-V": 14.65, "PBE0-D3(BJ)": 14.37, "r²SCAN-D4": 14.08, "B2GP-PLYP-D3(BJ)": 14.68}, "agreement": "They agree on its sign, and span 0.60 eV (4% of ωB97M-V's).", "of_which_eV": {"zero-point": -0.14, "spin–orbit": 0.0}}]}, {"parts": [{"species": "Cr(CO)4", "name": "tetracarbonylchromium", "spins": {"Cr(CO)4": "singlet", "Cr(CO)4⁺": "sextet", "Cr(CO)4⁻": "doublet"}, "in_ωB97M-V_eV": {"adiabatic ionisation energy": 6.25, "adiabatic electron affinity": 1.51}}, {"species": "CNMe", "name": "methyl isocyanide", "spins": {"CNMe": "singlet", "CNMe⁺": "doublet", "CNMe⁻": "doublet"}, "in_ωB97M-V_eV": {"adiabatic ionisation energy": 11.43, "adiabatic electron affinity, to CNMe⁻ (as loosely held pieces)": -0.23}, "notes": ["CNMe⁻ has 1 stretched or broken N–C bond (3.40 Å). Without the long bond, its pieces are CN (Hirshfeld charge -0.92) and CH3 (Hirshfeld charge -0.08).", "In the search's def2-SVP, the lowest form with the neutral's bonds is a doublet 0.9 eV higher, which may not be a minimum."]}], "thresholds": [{"bond dissociation energy at 0 K": "Cr(CO)4(CNMe) → Cr(CO)4 + CNMe", "eV": {"ωB97M-V": 1.72, "PBE0-D3(BJ)": 1.96, "r²SCAN-D4": 2.03, "B2GP-PLYP-D3(BJ)": 2.11}, "agreement": "They agree on its sign, and span 0.39 eV (23% of ωB97M-V's).", "of_which_eV": {"zero-point": -0.08, "spin–orbit": 0.0}}, {"dissociative ionisation": "e⁻ + Cr(CO)4(CNMe) → Cr(CO)4⁺ + CNMe + 2 e⁻", "eV": {"ωB97M-V": 7.98, "PBE0-D3(BJ)": 8.86, "r²SCAN-D4": 9.72, "B2GP-PLYP-D3(BJ)": 10.01}, "agreement": "They agree on its sign, and span 2.03 eV (25% of ωB97M-V's).", "of_which_eV": {"zero-point": -0.22, "spin–orbit": 0.0}, "dissociation_energy_of_Cr(CO)4(CNMe)⁺_into_these_in_ωB97M-V_eV": 1.46}, {"dissociative ionisation": "e⁻ + Cr(CO)4(CNMe) → Cr(CO)4 + CNMe⁺ + 2 e⁻", "eV": {"ωB97M-V": 13.16, "PBE0-D3(BJ)": 13.14, "r²SCAN-D4": 13.09, "B2GP-PLYP-D3(BJ)": 13.38}, "agreement": "They agree on its sign, and span 0.29 eV (2% of ωB97M-V's).", "of_which_eV": {"zero-point": -0.07, "spin–orbit": 0.0}, "dissociation_energy_of_Cr(CO)4(CNMe)⁺_into_these_in_ωB97M-V_eV": 6.64}, {"dissociative attachment": "e⁻ + Cr(CO)4(CNMe) → Cr(CO)4⁻ + CNMe", "eV": {"ωB97M-V": 0.21, "PBE0-D3(BJ)": 0.15, "r²SCAN-D4": 0.01, "B2GP-PLYP-D3(BJ)": 0.38}, "agreement": "They leave its sign open, as one is within 0.05 eV of zero, and span 0.37 eV (176% of ωB97M-V's).", "of_which_eV": {"zero-point": -0.11, "spin–orbit": 0.0}, "dissociation_energy_of_Cr(CO)4(CNMe)⁻_into_these_in_ωB97M-V_eV": 1.56}, {"dissociative attachment": "e⁻ + Cr(CO)4(CNMe) → Cr(CO)4 + CNMe⁻ (as loosely held pieces)", "eV": {"ωB97M-V": 1.96, "PBE0-D3(BJ)": 2.28, "r²SCAN-D4": 2.12, "B2GP-PLYP-D3(BJ)": 2.29}, "agreement": "They agree on its sign, and span 0.33 eV (17% of ωB97M-V's).", "of_which_eV": {"zero-point": -0.33, "spin–orbit": 0.0}, "dissociation_energy_of_Cr(CO)4(CNMe)⁻_into_these_in_ωB97M-V_eV": 3.3}, {"ion pair": "e⁻ + Cr(CO)4(CNMe) → Cr(CO)4⁺ + CNMe⁻ (as loosely held pieces) + e⁻", "eV": {"ωB97M-V": 8.21, "PBE0-D3(BJ)": 9.17, "r²SCAN-D4": 9.82, "B2GP-PLYP-D3(BJ)": 10.18}, "agreement": "They agree on its sign, and span 1.97 eV (24% of ωB97M-V's).", "of_which_eV": {"zero-point": -0.47, "spin–orbit": 0.0}}]}], "notes": ["In ωB97M-V the lowest dissociative ionisation here is e⁻ + Cr(CO)4(CNMe) → Cr(CO)3(CNMe)⁺ + CO + 2 e⁻, at 6.99 eV. It's the lowest in the other methods too.", "In ωB97M-V the lowest dissociative attachment here is e⁻ + Cr(CO)4(CNMe) → Cr(CO)4⁻ + CNMe, at 0.21 eV. It's the lowest in the other methods too."]}, "structures": [{"species": "Cr(CO)4(CNMe)", "spin": "singlet", "in_ωB97X-D3(BJ)": {"parts": [{"part": "Cr", "count": 1, "Hirshfeld_charge_e": 0.26}, {"part": "CO", "count": 2, "distances_Å": {"Cr–C": 1.905}, "Hirshfeld_charge_e": -0.08}, {"part": "CO", "count": 1, "distances_Å": {"Cr–C": 1.884}, "Hirshfeld_charge_e": -0.11}, {"part": "CO", "count": 1, "distances_Å": {"Cr–C": 1.835}, "Hirshfeld_charge_e": -0.15}, {"part": "CNMe", "count": 1, "distances_Å": {"Cr–C": 1.993}, "Hirshfeld_charge_e": 0.14}], "angles_degrees": {"C–Cr–C": [89, 90, 91, 93, 175, 178]}, "zero_point_energy_eV": 2.236, "atoms_Å": "Cr 0.000 0.000 0.000; C -0.924 -1.085 -1.265; O -1.478 -1.676 -2.074; C -1.631 0.813 0.477; O -2.619 1.338 0.735; C 0.914 1.146 1.217; O 1.461 1.890 1.895; C 0.280 1.240 -1.323; O 0.469 2.012 -2.158; C 1.698 -0.967 -0.392; N 2.695 -1.503 -0.654; C 3.919 -2.130 -1.010; H 4.492 -2.367 -0.102; H 4.508 -1.450 -1.642; H 3.716 -3.057 -1.565"}}, {"species": "Cr(CO)4(CNMe)⁺", "spin": "quartet", "⟨S²⟩_in_ωB97M-V": 3.81, "spins_relaxed": ["doublet", "quartet"], "electronic_energies_of_other_low_spins_over_this_one_eV": {"doublet": {"ωB97M-V": 0.07, "PBE0-D3(BJ)": 0.03, "r²SCAN-D4": -0.15, "B2GP-PLYP-D3(BJ)": -0.39}}, "starts_relaxed": {"by the learned potential": 75, "by DFT": 6}, "in_ωB97X-D3(BJ)": {"parts": [{"part": "Cr", "count": 1, "Hirshfeld_charge_e": 0.32, "Hirshfeld_spin": 2.6}, {"part": "CO", "count": 4, "distances_Å": {"Cr–C": 2.022}, "Hirshfeld_charge_e": 0.1, "Hirshfeld_spin": 0.07}, {"part": "CNMe", "count": 1, "distances_Å": {"Cr–C": 2.162}, "Hirshfeld_charge_e": 0.3, "Hirshfeld_spin": 0.11}], "angles_degrees": {"C–Cr–C": [88, 89, 99, 100, 161, 162]}, "zero_point_energy_eV": 2.163, "atoms_Å": "Cr 0.000 0.000 0.000; C 1.137 -0.260 -1.651; O 1.765 -0.429 -2.573; C 1.689 -0.061 1.109; O 2.627 -0.113 1.734; C -0.931 0.877 1.565; O -1.459 1.348 2.443; C -1.490 0.668 -1.191; O -2.334 1.017 -1.853; C -0.676 -2.036 0.268; N -1.034 -3.122 0.404; C -1.479 -4.471 0.571; H -2.573 -4.497 0.476; H -1.018 -5.095 -0.206; H -1.178 -4.822 1.567"}}, {"species": "Cr(CO)4(CNMe)⁻", "spin": "doublet", "⟨S²⟩_in_ωB97M-V": 0.77, "spins_relaxed": ["doublet", "quartet"], "starts_relaxed": {"by the learned potential": 30, "by DFT": 3}, "in_ωB97X-D3(BJ)": {"parts": [{"part": "Cr", "count": 1, "Hirshfeld_charge_e": 0.14, "Hirshfeld_spin": 0.3}, {"part": "CO", "count": 2, "distances_Å": {"Cr–C": 1.876}, "Hirshfeld_charge_e": -0.21, "Hirshfeld_spin": 0.14}, {"part": "CO", "count": 1, "distances_Å": {"Cr–C": 1.871}, "Hirshfeld_charge_e": -0.24, "Hirshfeld_spin": 0.18}, {"part": "CO", "count": 1, "distances_Å": {"Cr–C": 1.811}, "Hirshfeld_charge_e": -0.28, "Hirshfeld_spin": -0.01}, {"part": "CNMe", "count": 1, "distances_Å": {"Cr–C": 1.895}, "Hirshfeld_charge_e": -0.2, "Hirshfeld_spin": 0.26}], "angles_degrees": {"C–Cr–C": [88, 89, 91, 93, 94, 96, 97, 167, 173]}, "zero_point_energy_eV": 2.196, "atoms_Å": "Cr 0.000 0.000 0.000; C -0.902 -1.180 -1.147; O -1.443 -1.892 -1.886; C -1.595 0.908 0.362; O -2.580 1.491 0.568; C 0.894 1.004 1.308; O 1.466 1.641 2.091; C 0.539 1.075 -1.354; O 0.892 1.762 -2.229; C 1.485 -1.177 -0.036; N 2.449 -1.900 -0.094; C 3.622 -1.918 -0.931; H 4.530 -1.833 -0.312; H 3.611 -1.089 -1.660; H 3.679 -2.872 -1.481"}}], "notes_on_the_results": {"doubts": ["ωB97M-V lies 0.96 eV outside the other functionals' range for e⁻ + Cr(CO)4(CNMe) → Cr(CO)4⁺ + CNMe⁻ (as loosely held pieces) + e⁻ (and over 0.3 eV for the adiabatic ionisation energy and 2 more thresholds), so the main value is unsure. In smaller compounds of transition metals where it did so, CCSD(T) usually lay towards the others.", "The double hybrid lies 0.84 eV outside the other functionals' range for the adiabatic ionisation energy (and over 0.6 eV for the vertical ionisation energy and the vertical electron affinity). Either side may be wrong, as where one determinant describes a species badly.", "The methods disagree on the spin of Cr(CO)4(CNMe)⁺: the doublet is lower in r²SCAN-D4 and B2GP-PLYP-D3(BJ), by up to 0.39 eV. The relaxed Cr(CO)4(CNMe)⁺ is taken as the quartet in every method.", "In the reference determinant of B2GP-PLYP-D3(BJ), Cr(CO)4(CNMe)⁺ is a mixture of spins (⟨S²⟩ is 4.06, against 3.75 for a pure quartet), which makes B2GP-PLYP-D3(BJ) less sure.", "In the reference determinant of B2GP-PLYP-D3(BJ), Cr(CO)4(CNMe)⁻ is a mixture of spins (⟨S²⟩ is 1.19, against 0.75 for a pure doublet), which makes B2GP-PLYP-D3(BJ) less sure.", "The methods disagree on the spin of Cr(CO)3(CNMe)⁺: the quartet is lower in PBE0-D3(BJ) and r²SCAN-D4, by up to 0.15 eV. The relaxed Cr(CO)3(CNMe)⁺ is taken as the sextet in every method.", "In the reference determinant of B2GP-PLYP-D3(BJ), Cr(CO)3(CNMe)⁻ is a mixture of spins (⟨S²⟩ is 0.97, against 0.75 for a pure doublet), which makes B2GP-PLYP-D3(BJ) less sure.", "The methods disagree on the spin of Cr(CO)4⁺: the quartet is lower in PBE0-D3(BJ) and r²SCAN-D4, by up to 0.15 eV. The relaxed Cr(CO)4⁺ is taken as the sextet in every method.", "In the reference determinant of B2GP-PLYP-D3(BJ), Cr(CO)4⁻ is a mixture of spins (⟨S²⟩ is 0.96, against 0.75 for a pure doublet), which makes B2GP-PLYP-D3(BJ) less sure.", "In the reference determinant of B2GP-PLYP-D3(BJ), Cr(CO)4(CNMe)⁻ at the neutral's structure is a mixture of spins (⟨S²⟩ is 1.33, against 0.75 for a pure doublet), which makes B2GP-PLYP-D3(BJ) less sure.", "In r²SCAN-D4 and B2GP-PLYP-D3(BJ) the adiabatic ionisation energy is above the vertical one, by up to 0.35 eV in electronic energy, which a method's own lowest structures and states couldn't give. These are single points on ωB97X-D3(BJ)'s, so at least one of the two values is poor there."]}, "run_times": ["ωB97X-D3(BJ) relaxations of a neutral species, with its vibrations, and its single points in four functionals and with spin–orbit coupling, and its ions at that structure, its Hartree–Fock orbitals and its dipole in small fields, in PySCF (15 atoms): 1,180 s on 16 vCPUs (AMD EPYC).", "search over the ions' shapes, conformers and spins, with the learned potential OrbMol-v2, 4 runs (6 to 15 atoms): 18 to 148 s each on 4 vCPUs (AMD EPYC, Intel Xeon).", "ωB97X-D3(BJ) relaxations of a cation, with its vibrations, and its single points in four functionals and with spin–orbit coupling, in PySCF (15 atoms): 1,860 s on 16 vCPUs (Intel Xeon).", "ωB97X-D3(BJ) relaxations of an anion, with its vibrations, and its single points in four functionals and with spin–orbit coupling, in PySCF (15 atoms): 2,717 s on 16 vCPUs (AMD EPYC).", "search over shapes, conformers and spins, with the learned potential OrbMol-v2 (13 atoms): 85 s on 4 vCPUs (AMD EPYC).", "ωB97X-D3(BJ) relaxations of a neutral species, with its vibrations, and its single points in four functionals and with spin–orbit coupling, and its ions at that structure, its Hartree–Fock orbitals and its dipole in small fields, in PySCF, 2 runs (9 to 13 atoms): 1,621 to 1,797 s each on 8 vCPUs (AMD EPYC).", "ωB97X-D3(BJ) relaxations of a cation, with its vibrations, and its single points in four functionals and with spin–orbit coupling, in PySCF, 2 runs (9 to 13 atoms): 1,812 to 1,890 s each on 8 vCPUs (AMD EPYC, Intel Xeon).", "ωB97X-D3(BJ) relaxations of an anion, with its vibrations, and its single points in four functionals and with spin–orbit coupling, in PySCF, 2 runs (9 to 13 atoms): 2,830 to 3,852 s each on 8 vCPUs (AMD EPYC, Intel Xeon).", "ωB97X-D3(BJ) relaxations of a neutral species, with its vibrations, and its single points in four functionals and with spin–orbit coupling, and its ions at that structure, its Hartree–Fock orbitals and its dipole in small fields, in PySCF, 2 runs (2 to 6 atoms): 21 to 98 s each on 4 vCPUs (AMD EPYC).", "ωB97X-D3(BJ) relaxations of a cation, with its vibrations, and its single points in four functionals and with spin–orbit coupling, in PySCF, 2 runs (2 to 6 atoms): 26 to 166 s each on 4 vCPUs (AMD EPYC).", "ωB97X-D3(BJ) relaxations of an anion, in PySCF (2 atoms): 14 s on 4 vCPUs (AMD EPYC).", "ωB97X-D3(BJ) relaxations of an anion, with its vibrations, and its single points in four functionals and with spin–orbit coupling, in PySCF (6 atoms): 338 s on 4 vCPUs (AMD EPYC)."]}